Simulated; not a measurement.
{"formula": "CeNiGe", "space_group": "P6_3/mmc", "property": "effective masses", "method": {"name": "r²SCAN without spin–orbit coupling or phonons, as the bare bands' conductivity masses, averaged over each edge's carriers at 300 K", "program": "The DFT code and BoltzTraP2 26.3.1", "known_error": "Our tests don't cover masses that fail their checks, or that are from a gap under 0.1 eV."}, "notes": ["The remaining notes are on the crystal's structure and ground state.", "r²SCAN leaves the 4f electron of trivalent Ce at the Fermi level, which can make an insulator a metal. A partly filled 4f shell has several states in r²SCAN, and a calculation can end in one that is up to 0.1 eV per atom above the lowest.", "In our tests on intermetallic compounds and pnictides of trivalent Ce, HSE06 closed so narrow a gap in about half, and widened it in most others. So the gap in r²SCAN can be too wide as well as too narrow, and the crystal may be a metal.", "r²SCAN can choose the wrong magnetic order, or give one to a crystal that really has none."], "caution": "Some of these results are doubtful; see the notes after them.", "values": {"electron_mass_mₑ": null, "hole_mass_mₑ": null}, "structure": {"cell": {"a": 4.168, "c": 7.641}, "sites": [["Ce", "2a", 0, 0, 0], ["Ni", "2c", "1/3", "2/3", 0.25], ["Ge", "2d", "1/3", "2/3", 0.75]], "relaxed_in": "r²SCAN", "starting_structure": "a calculated one from the Materials Project"}, "ground_state": {"method": "r²SCAN", "program": "dft", "energy_above_hull_meV_per_atom": 0, "magnetic_order": "antiferromagnetic", "kind_of_order_is_decided_in_this_method": false}, "notes_on_the_results": {"notes": ["Carrier masses, by BoltzTraP2 on the DFT code's bands in r²SCAN without spin–orbit coupling, whose gap is 0.08 eV. They are averaged over the carriers in all of a band edge's valleys at 300 K, with one relaxation time, and over magnetic domains. The figures in these notes are only a guide, and aren't given as values.", "Electrons: 8.47 mₑ in the ab plane and 1.98 along c, with a harmonic mean of 4.05. Their density-of-states mass, with all bands and valleys, is 5.32 mₑ. Two bands of one spin meet at the edge.", "Holes: 1.35 mₑ in the ab plane and 8.14 along c, with a harmonic mean of 1.87. Their density-of-states mass, with all bands and valleys, is 5.74 mₑ. At the edge's own wavevector, the next band of its spin lies 0.03 eV lower. Among the states within 0.1 eV of the edge, that vertical distance falls to zero.", "The magnetic cell is twice as large as the crystal's primitive cell. That folds the bands, so the next band can be the same one, brought from another wavevector.", "With a gap under 0.1 eV the masses are unsure, since a slight error in the levels could close it, or change a light mass greatly.", "The remaining notes are on the crystal's structure and ground state.", "The magnetic order is undecided, since the lowest states are too close to rank with confidence. Only some starts reach its moments, and DFT often gives such a metal moments that the real one lacks, so this one's may not be real."]}, "run_times": {"this_property": ["r²SCAN single point with band energies, 7 runs (12 atoms, 504 k-points, spin-polarised): from 85 s (bands at 2 k-points) to 2.7 min (bands at 320 k-points) on 16 vCPUs (AMD EPYC), summing to 15 min.", "BoltzTraP2, band interpolation and Boltzmann transport (12 atoms, 32 bands, 642 irreducible k-points): 37 s on 4 vCPUs (AMD EPYC).", "Together these used 4.0 vCPU-hours."]}}